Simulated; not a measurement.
{"formula": "C8H10N4O5", "space_group": "P-1", "property": "effective masses", "method": {"name": "r²SCAN+rVV10 without spin–orbit coupling or phonons, as the bare bands' conductivity masses, averaged over each edge's carriers at 300 K", "program": "The DFT code and BoltzTraP2 26.3.1"}, "notes": ["A carrier's mass is the harmonic mean over directions.", "The distance to the next band is the least at one k-point, among the states within 0.1 eV of the edge.", "A density-of-states mass gives the effective density of states at 300 K, and can lie under the conductivity mass where a band isn't parabolic.", "Values are capped at 50 mₑ. A heavier mass is only rough, and the interpolation's noise can make it far too light.", "Coordinates of k are in the reciprocal axes of the conventional cell.", "The remaining notes are on the crystal's structure and ground state.", "In a crystal of molecules, the gap in r²SCAN+rVV10 was typically 35 to 45% narrower than by G₀W₀ in our tests."], "structure": {"cell": {"a": 5.438, "b": 5.935, "c": 15.514, "alpha": 98.93, "beta": 93.15, "gamma": 100}, "sites": [["C", "2i", 0.0862, 0.2244, 0.3983], ["C", "2i", 0.0866, 0.2099, 0.9247], ["C", "2i", 0.1455, -0.0015, 0.7768], ["C", "2i", 0.1723, 0.0183, 0.8668], ["C", "2i", 0.1935, 0.8156, 0.631], ["C", "2i", 0.2942, 0.8631, 0.9034], ["C", "2i", 0.3449, 0.6757, 0.7595], ["C", "2i", 0.3808, 0.6911, 0.8491], ["H", "2i", -0.0041, 0.2647, 0.5261], ["H", "2i", 0.067, 0.1192, 0.7427], ["H", "2i", 0.1337, 0.5478, 0.0708], ["H", "2i", 0.1728, 0.7382, 0.1708], ["H", "2i", 0.281, 0.6773, 0.5991], ["H", "2i", 0.2883, 0.9787, 0.6138], ["H", "2i", 0.3108, 0.2712, 0.5115], ["H", "2i", 0.3196, 0.8784, 0.9739], ["H", "2i", 0.4075, 0.5455, 0.714], ["H", "2i", 0.4769, 0.5693, 0.8757], ["O", "2i", 0.0329, 0.6806, 0.3387], ["O", "2i", 0.1863, 0.273, 1.0005], ["O", "2i", 0.2459, 0.2159, 0.3455], ["O", "2i", 0.3807, 0.759, 0.421], ["O", "2i", 0.3867, 0.7406, 0.2799], ["N", "2i", 0.0947, 0.6938, 0.1079], ["N", "2i", 0.1343, 0.2632, 0.485], ["N", "2i", 0.2315, 0.8296, 0.7256], ["N", "2i", 0.2681, 0.7264, 0.3464]], "relaxed_in": "r²SCAN+rVV10", "starting_structure": "a measured one from the Crystallography Open Database"}, "values": {"electron_mass_mₑ": 5.3, "electron_masses_by_direction_mₑ": {"along b": 2.0, "at 4° from the normal to the bc plane": 19, "at 9° from the normal to the ab plane": 37}, "electron_density_of_states_mass_mₑ": 7.3, "effective_density_of_conduction_states_at_300_K_per_cm3": 5e+20, "conduction_bottom_at": "near k = (0.23, −0.51, 0.3)", "distance_to_the_next_conduction_band_eV": 0.0, "hole_mass_mₑ": 22, "hole_masses_by_direction_mₑ": {"at 5° from a": 10, "at 12° from the normal to the ac plane": 28, "normal to the ab plane": "over 50"}, "hole_density_of_states_mass_mₑ": 9.4, "effective_density_of_valence_states_at_300_K_per_cm3": 7.2e+20, "valence_top_at": "zone-boundary point k = (0, 0.5, −0.5)", "distance_to_the_next_valence_band_eV": 0.0}, "ground_state": {"method": "r²SCAN+rVV10", "program": "dft", "energy_above_hull_meV_per_atom": 308, "magnetic_order": "none"}, "notes_on_the_results": {"notes": ["The conduction band comes within 0.02 eV of its bottom at the zone-boundary point k = (0, 0.5, −0.5) too.", "Holes, whose edge lies at the zone-boundary point k = (0, 0.5, −0.5): 10.5 mₑ at 5° from a, 27.8 at 12° from the normal to the ac plane and 340 normal to the ab plane, with a harmonic mean of 22.4. Their density-of-states mass, with all bands and valleys, is 9.38 mₑ. At the edge's own wavevector, the next band lies 0.09 eV lower. Among the states within 0.1 eV of the edge, that vertical distance falls to zero."], "on_the_method": {"known_error": "We have no test on crystals of molecules or on bands as narrow as its electrons' and holes', whose masses depend strongly on the functional, and whose real carriers often hop as small polarons."}}, "run_times": {"this_property": ["r²SCAN+rVV10 single point with band energies, 6 runs (54 atoms, 24 k-points): from 4 s (bands at 1 k-point) to 89 s (bands at 320 k-points) on 16 vCPUs, summing to 4.5 min.", "BoltzTraP2, band interpolation and Boltzmann transport (54 atoms, 7 bands, 352 irreducible k-points): 4 s on 4 vCPUs (Intel Xeon).", "Together these used 72 vCPU-minutes."]}}